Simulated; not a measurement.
{"formula": "YBiO4", "space_group": "P2/c", "property": "point defect", "of": {"defect": "Mg on Y's site"}, "method": {"name": "r²SCAN supercell at one k-point, searched from several starting structures in PBEsol, corrected for its size, and set against HSE06's band edges", "program": "VASP 6.6.1, with our DFT code for the band edges and the permittivity, and pydefect 0.10.1 for the correction", "known_error": "Twenty-four acceptors' levels were 0.26 eV from measured ones on average, and mostly too deep; formation energies were 0.5 eV off for Schottky and Frenkel pairs, nearly all in halides, and a like calculation of neutral oxygen vacancies was 0.8 eV off."}, "notes": ["Charges from +3 to −1 were calculated, in a supercell of 72 atoms whose images lie 9.6 Å apart. There, at one mean-value k-point, away from Γ, VASP relaxed 18 defect structures with PBEsol, and then, with r²SCAN, the best at each charge that the defect held. A relaxation stops, often at its first step in the second functional, once it is predicted to gain under 4 meV more in the first or 8 meV in the second, and that gain is counted. One that runs out of steps may have up to 50 meV left. The size correction (after Kumagai and Oba) uses a static permittivity of 18 to 32 by axis.", "This Mg has no valence electron left to give once the defect's charge is −1, so at +3 the further holes are on the host's atoms. Only the nearest neighbours are listed, so longer bonds may be left out.", "The remaining notes are on the crystal's structure and ground state.", "The gap in r²SCAN is typically 20 to 30% too narrow, by our tests."], "caution": "Some of these results are doubtful; see the notes after them.", "structure": {"cell": {"a": 5.251, "b": 5.509, "c": 5.469, "beta": 94.39}, "sites": [["Y", "2e", 0, 0.2341, 0.25], ["Bi", "2f", 0.5, 0.7147, 0.25], ["O", "4g", 0.2442, 0.0593, 0.5709], ["O", "4g", 0.2529, 0.4508, 0.9779]], "relaxed_in": "r²SCAN", "starting_structure": "a calculated one, made by putting other elements into a structure from the Materials Project or the Crystallography Open Database and relaxing it with the learned potential PET-OMat"}, "values": {"host_band_gap_eV": 2.16, "stable_charges": [3, 2, -1], "further_charges_may_be_stable": true, "transition_levels": [{"charges": "+3/+2", "above_valence_band_eV": 1.05, "below_conduction_band_eV": 1.11}, {"charges": "+2/-1", "above_valence_band_eV": 1.11, "below_conduction_band_eV": 1.05}], "formation_energy_with_fermi_level_at_valence_band_top_eV": {"+3": -1.06, "+2": -0.01, "+1": 1.12, "0": 2.57, "-1": 3.32}, "formation_energy_with_fermi_level_in_mid_gap_eV": 2.15, "growth_for_these_energies": {"chemical_potentials_from_elements_at_0_K_eV": {"Mg": -5.81, "Y": -9.66}, "in_equilibrium_with": ["solid Y₃BiO₇ (structure by analogy)", "solid Bi₄O₇ from the Materials Project", "solid MgO from the Materials Project"]}, "unpaired_electrons": {"+3": 0, "+2": 1, "-1": 0}}, "ground_state": {"method": "r²SCAN", "program": "our DFT code", "energy_above_hull_meV_per_atom": 0, "magnetic_order": "none"}, "notes_on_the_results": {"notes": ["Aligned by the mean electrostatic potential, HSE06's valence-band top lies 0.81 eV below r²SCAN's, and its conduction-band bottom 0.22 eV above r²SCAN's, whose gap is 1.12 eV with the supercell's settings. These values leave out spin–orbit coupling, which widens the ground state's gap by 0.03 eV. Unless it is said below, a deep level stays put while those edges move, so its depth changes by that edge's shift.", "The level (+2/−1) takes more than one electron at once (negative U), and there the charge +1 lies 0.01 eV higher and 0 lies 0.36 eV higher.", "At a charge of −1, it has 6 O at 2.14 to 2.45 Å, where Y had 8 O at 2.30 to 2.47 Å (of which 2 O are now 2.76 Å away). At a charge of +2, with one unpaired electron and 85% of the atoms' spin on three O, it has 7 O at 2.04 to 2.45 Å, where Y had 8 O at 2.30 to 2.47 Å (of which 1 O is now 2.81 Å away), and lies 0.5 Å off the site, and one O atom has moved 1.4 Å off its site, and two O have formed a bond of 1.39 Å. At a charge of +3, it has 6 O at 2.00 to 2.28 Å, where Y had 8 O at 2.30 to 2.47 Å (of which 2 O are now 2.58 to 2.91 Å away), and lies 0.7 Å off the site, and one O atom has moved 1.4 Å towards the defect's site, and two O have formed a bond of 1.43 Å.", "By these energies the crystal can't form from O₂ at 1000 K and 1 bar (−1.10 eV for O), so the growth that needs the least of that gas is taken, whether or not it is the best.", "The following capture's numbers are only for information, and aren't settled, since its level may in truth be shallow. At a charge of 0 the defect can capture an electron from the conduction-band bottom, which frees 1.41 eV. The atoms then move, by 8.2 amu^½ Å in mass-weighted distance, and give 1.35 eV to phonons, so the emission peaks at 0.06 eV. Of that relaxation, 0.09 eV is the correction for the cell's size, mostly for the ions' polarisation beyond it. The motion and its forces are only those within the cell. By the forces that set off that motion, the phonons' mean energy is 24 meV, and so the Huang–Rhys factor is 57. That makes the band 0.42 eV wide at half its height in the cold, and 0.64 eV at 300 K. The two states' parabolas cross 0.00 eV up, which is the classical barrier to capture without light. Any error in HSE06's gap passes into these energies. This capture is at the level (0/−1), 0.75 eV above the valence-band top and 1.41 eV below the conduction-band bottom. That isn't among the levels above, since the state at a charge of 0 misses being stable by 0.36 eV where it comes nearest. In that state, with one unpaired electron and 69% of the atoms' spin on three O and one Bi, it has 7 O at 2.05 to 2.55 Å, where Y had 8 O at 2.30 to 2.47 Å (of which 1 O is now 2.82 Å away), and lies 0.4 Å off the site, and one O atom has moved 1.5 Å off its site, and two O have formed a bond of 1.46 Å.", "With the Fermi level less than 0.35 eV above the valence-band top its energy is below zero, so it would form until it had pushed the Fermi level back."]}, "run_times": {"this_property": ["Our DFT code, r²SCAN single point (12 atoms, 60 k-points): 5 s on 4 vCPUs (Intel Xeon 6975P-C).", "Our DFT code, HSE06 single point with band energies (12 atoms, 90 k-points, bands at 1 k-point): 70 s on 16 vCPUs (AMD EPYC).", "Our DFT code, r²SCAN single point with band energies (12 atoms, 126 k-points, bands at 4 k-points): 10 s on 4 vCPUs (AMD EPYC).", "Our DFT code, r²SCAN DFPT Γ-point phonons, permittivity and Born charges with their ground state (12 atoms, 150 k-points, further k-points of its own for the field's response): 2.1 min on 16 vCPUs (AMD EPYC).", "pydefect, finite-size charge corrections, 30 runs: 2 to 4 s each on 4 vCPUs, summing to 91 s.", "Its runs, timed or not, include those on the perfect crystal, and any on an element, but not those behind its hull of competing phases."]}}